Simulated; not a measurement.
{"formula": "In4As3P", "space_group": "P-43m", "property": "refractive index and optical absorption", "method": {"name": "r²SCAN+rVV10 by independent particles, moved to HSE06's gap, without excitons, local fields, phonons or spin–orbit coupling", "program": "dft", "known_error": "In our tests on 54 crystals with direct gaps over 1.2 eV, it missed the refractive index measured below the gap by 3% on average, while Abbe numbers were about a quarter too high, and absorption near the edge was often only half the measured."}, "caution": "Some of these results are doubtful; see the notes after them.", "structure": {"cell": {"a": 6.032}, "sites": [["In", "4e", 0.246, 0.246, 0.246], ["As", "3c", 0, 0.5, 0.5], ["P", "1a", 0, 0, 0]], "relaxed_in": "r²SCAN+rVV10", "starting_structure": "an ordered model of a disordered alloy, made by putting other elements into a structure from the Materials Project or the Crystallography Open Database and relaxing it with the learned potential PET-OMat"}, "values": {"refractive_index_at_long_wavelengths": 3.33, "electronic_permittivity": 11.1, "refractive_index_at_589_nm": 3.72, "abbe_number": null, "onset_of_direct_absorption_at_1_per_μm_eV": 0.71, "onset_above_band_gap_eV": 0.06, "onset_of_direct_absorption_at_10_per_μm_eV": 2.19, "direct_absorption_at_589_nm_per_μm": 9.0, "efficiency_of_an_ideal_solar_cell_0.5_μm_thick_by_direct_absorption_percent": 20.2}, "ground_state": {"method": "r²SCAN+rVV10", "program": "dft", "energy_above_hull_meV_per_atom": 3, "magnetic_order": "none"}, "notes_on_the_results": {"notes": ["Every transition is moved up by 0.31 eV, which makes the least direct gap 0.66 eV, as in HSE06. That is also its band gap.", "The transition across r²SCAN+rVV10's least direct gap, at Γ, is allowed: its Kane energy 2|p|²/m is 14.42 eV, as a mean over polarisations. That is summed over the 3 transitions within about 0.03 eV of the lowest.", "Up to 8 eV, the mean ε₂, smoothed, has peaks of 12 at 2.8 eV and 26 at 4.7 eV.", "Light of 589 nm lies above the direct gap, so the index there is the real part of a complex one, which we haven't tested and which can change fast with the wavelength. The index rises by 0.7771 from 656 to 486 nm, for an Abbe number of 3.5, which doesn't count, since the crystal absorbs at or near those wavelengths.", "Sunlight (AM1.5G) offers 61.1 mA/cm² above the band gap of 0.66 eV, of which a film 500 nm thick on a mirror, with no reflection at its front, absorbs 57.5. With only the radiative loss of a perfect absorber with that gap, a film's efficiency would be 20.2%.", "Spin–orbit coupling, which is left out, narrows the band gap by 0.08 eV, and may move the onsets by as much.", "The onsets share the error of HSE06's gap. In our tests on 27 semiconductors to which it gave under 1 eV, HSE06 missed the measured gap by 0.2 eV on average.", "The remaining notes are on the crystal's structure and ground state.", "In r²SCAN+rVV10, a gap as narrow as this crystal's is often half the real one, or less."]}, "run_times": {"this_property": ["HSE06 single point with band energies (8 atoms, 5×5×5 k-mesh, bands at 2 k-points): 32 s on 16 vCPUs (AMD EPYC).", "r²SCAN+rVV10 single point with independent-particle optics, 2 runs (8 atoms, 128 k-points): 14 s (1 k-point for the optics, 11 empty bands) and 97 s (40 empty bands) on 4 vCPUs (AMD EPYC).", "Together these used 16 vCPU-minutes."]}}